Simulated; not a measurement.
{"formula": "V3Te", "space_group": "Pm-3n", "property": "surface energy and work function", "of": {"face": "(1 1 0)", "terminations": ["Te, with V at 0.86 Å beneath it as cut", "V, with V at 0.86 Å and V at 1.73 Å beneath it as cut"]}, "method": {"name": "r²SCAN on a slab", "program": "dft", "known_error": "In our r²SCAN tests, work functions were 0.2 eV too low on average and up to 0.7 (37 faces of 16 crystals), and five elements' mean surface energies within 21% of measurement; compounds' are untested."}, "notes": ["The surface stress is rough: in our test on one face of a metal, it went from 0.8 to 1.9 N/m with the mesh and the thickness.", "The slab's two sides differ, so its energy and stress are their means, and any pair of numbers is in the order of the terminations.", "The slab is bare and stoichiometric. A learned potential (PET-OMat) chose its cut and starting positions, from which r²SCAN relaxed it, with its middle held. A reconstruction may have been missed, and no other thickness was tried.", "The values leave out spin–orbit coupling."], "values": {"mean_surface_energy_J_per_m2": 1.77, "work_function_eV": [4.12, 3.7], "mean_tensile_surface_stress_averaged_over_directions_N_per_m": 3.6, "outer_atoms_move_out_from_slab_middle_A": [{"Te": 0.08}, {"V": -0.11}]}, "structure": {"cell": {"a": 4.882}, "sites": [["V", "6c", 0.25, 0, 0.5], ["Te", "2a", 0, 0, 0]], "relaxed_in": "r²SCAN", "starting_structure": "a calculated one from the Alexandria database", "slab": {"atoms": 24, "thickness_A": 10.4, "surface_cell": {"a": 4.88, "b": 6.9, "gamma": 90.0}}}, "ground_state": {"method": "r²SCAN", "program": "dft", "energy_above_hull_meV_per_atom": 130, "magnetic_order": "none"}, "notes_on_the_results": {"notes": ["The cut breaks 35.6 V–Te (2.73 Å) and 29.7 V–V (2.44 to 2.99 Å) bonds per nm², for the two new faces together.", "Another cut of this face gives 1.73 J/m²."]}, "run_times": {"this_property": ["The learned potential PET-OMat, first guess at the structure, which DFT may not use (8 atoms): 7 s on 4 vCPUs (AMD EPYC).", "The learned potential PET-OMat, screening and relaxations of candidate slabs, 3 runs (at most 112 atoms): from 54 s (1 face) to 1.9 min (8 faces) on 16 vCPUs, summing to 3.9 min.", "r²SCAN relaxation in a fixed cell, 2 runs (24 atoms, 48 k-points, cell with vacuum): 75 s (5 steps) and 3.3 min (6 steps) on 4 vCPUs.", "r²SCAN single point, 4 runs: from 30 s (16 atoms, 896 k-points) to 4.1 min (24 atoms, 96 k-points, cell with vacuum) on 4 vCPUs, summing to 9.8 min.", "r²SCAN relaxation in a fixed cell, 4 runs (cell with vacuum): from 32 s (32 atoms, 36 k-points, 5 steps) to 3.6 min (64 atoms, 24 k-points, 7 steps) on 16 vCPUs (AMD EPYC), summing to 6.5 min.", "r²SCAN single point, 5 runs: from 25 s (32 atoms, 64 k-points, cell with vacuum) to 2.2 min (64 atoms, 40 k-points, cell with vacuum) on 16 vCPUs (AMD EPYC), summing to 5.2 min.", "r²SCAN single point, 2 runs (8 atoms): 29 s (2,016 k-points) and 49 s (1,472 k-points) on 4 vCPUs (AMD EPYC).", "Together these used 5.2 vCPU-hours.", "These runs were for 6 cuts of its faces together."]}}